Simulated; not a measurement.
{"series": "A dangling bond takes a halogen from a molecule (the etchant: PF₅; the atom's end groups: none; the atom's bonds to the solid: 3)", "what_changes": "the surface and its site", "about": "These values are gathered from the members' own records, and the series may have further members that aren't given here. A pair of members is compared in the methods that have both. The methods disagree on it if two put it in opposite orders, each by more than any stated margin, and it's otherwise too close to tell if one is within that margin. Signs are counted likewise. A percentage is null where the mean size is within the margin. Agreement between methods doesn't show that they're right.", "quantities": [{"quantity": "the barrier from the lowest earlier minimum on the surface to the saddle, in eV", "methods_and_checks": ["Plane-wave PAW DFT on slabs in VASP 6.6.1, with no zero-point terms. A learned potential proposed the structures, r²SCAN+rVV10 converged them, and any other method is a single point on those. For five abstractions of H from silanes and germane by H or Br atoms in the gas, whose measured activation energies are 0.03 to 0.22 eV, r²SCAN+rVV10 and HSE06-D3(BJ) gave no barrier, and CCSD(T) on r²SCAN+rVV10's paths was 67% too low, so all missed our mark. These checks, and any counts of repeated searches, are from calculations in our DFT code, another code. The quickest 26 of 28 steps that were searched afresh in both codes had the same sort of outcome, though in one a search found only a part of the path. Their r²SCAN+rVV10 barriers and other energies differed by a mean 0.018 eV (under 2%), and by at most 0.05 eV but for two reaction energies (0.13 and 0.28 eV), whose searches probably found different products. The other 2 weren't compared. RPBE has no dispersion term, so can put a state that dispersion binds, as it does a large adsorbed molecule, far too high. The methods' agreement is therefore also counted without it. A value “on a cluster” is a hybrid's on the slab, corrected to the named method on a cluster that is cut from it, and so isn't independent of that hybrid's."], "members": [{"member": "4H-SiC(0001), with one H on each top Si atom; site 1; (*C)₃Si", "note": "Its own record lists a doubt.", "r²SCAN+rVV10": 0.71, "HSE06-D3(BJ)": 0.84, "rev-vdW-DF2": 0.45, "RPBE": 0.65, "ωB97M-V on a cluster": 0.96}, {"member": "Ge(100)-(2×1), with one H on each dimer atom; site 1; (*Ge)₂(*GeH)Ge", "note": "Other bonds changed too, so its value isn't this step's. One of its states has no gap, and so no true spin state."}, {"member": "Ge(110), with one H on each top Ge atom; site 1; (*Ge)(*GeH)₂Ge", "note": "Its own record lists a doubt. One of its states has no gap, and so no true spin state.", "r²SCAN+rVV10": 0.78, "HSE06-D3(BJ)": 0.7, "rev-vdW-DF2": 0.83, "RPBE": 0.61}, {"member": "Ge(111), with one H on each top Ge atom; site 1; (*Ge)₃Ge", "note": "Its own record lists a doubt. One of its states has no gap, and so no true spin state.", "r²SCAN+rVV10": 0.99, "HSE06-D3(BJ)": 0.91, "rev-vdW-DF2": 1.14, "RPBE": 1.09}, {"member": "Si(100)-(2×1), with one Cl on each dimer atom; site 1; (*Si)₂(*SiCl)Si", "note": "Its own record lists a doubt.", "r²SCAN+rVV10": 0.86, "HSE06-D3(BJ)": 1.1, "rev-vdW-DF2": 0.62, "RPBE": 0.86, "ωB97M-V on a cluster": 1.23}, {"member": "Si(100)-(2×1), with one H on each dimer atom; site 1; (*Si)₂(*SiH)Si", "note": "Other bonds changed too, so its value isn't this step's."}, {"member": "Si(110), with one H on each top Si atom; site 1; (*Si)(*SiH)₂Si", "note": "Its own record lists a doubt.", "r²SCAN+rVV10": 0.48, "HSE06-D3(BJ)": 0.61, "rev-vdW-DF2": 0.36, "RPBE": 0.53, "ωB97M-V on a cluster": 0.56}, {"member": "Si(111), with one H on each top Si atom; site 1; (*Si)₃Si", "note": "Its own record lists a doubt.", "r²SCAN+rVV10": 0.81, "HSE06-D3(BJ)": 1.03, "rev-vdW-DF2": 0.55, "RPBE": 0.71, "ωB97M-V on a cluster": 1.18}, {"member": "Si₀.₅Ge₀.₅(100)-(2×1), with one H on each dimer atom; site 1; (*Ge)₂(*SiH)Ge", "note": "Its own record lists a doubt.", "r²SCAN+rVV10": 0.84, "HSE06-D3(BJ)": 0.87, "rev-vdW-DF2": 0.73, "RPBE": 0.83, "ωB97M-V on a cluster": 0.84}], "agreement": {"margin": 0.03, "all methods but RPBE and ωB97M-V on a cluster": {"on_each_member's_sign": {"agree": 7, "disagree": 0}, "on_each_pair's_order": {"agree": 12, "disagree": 8, "too_close_to_tell": 1}}, "all methods": {"on_each_member's_sign": {"agree": 7, "disagree": 0}, "on_each_pair's_order": {"agree": 12, "disagree": 9}}, "HSE06-D3(BJ) against r²SCAN+rVV10": {"on_each_member's_sign": {"agree": 7, "disagree": 0}, "on_each_pair's_order": {"agree": 14, "disagree": 3, "too_close_to_tell": 4}, "mean_difference": 0.0843, "mean_absolute_difference_as_percent_of_the_mean_size": 16.6, "mean_absolute_difference_in_changes_between_members_as_percent_of_their_mean_size": 87.8}, "rev-vdW-DF2 against r²SCAN+rVV10": {"on_each_member's_sign": {"agree": 7, "disagree": 0}, "on_each_pair's_order": {"agree": 16, "disagree": 2, "too_close_to_tell": 3}, "mean_difference": -0.113, "mean_absolute_difference_as_percent_of_the_mean_size": 21.8, "mean_absolute_difference_in_changes_between_members_as_percent_of_their_mean_size": 104.8}, "RPBE against r²SCAN+rVV10": {"on_each_member's_sign": {"agree": 7, "disagree": 0}, "on_each_pair's_order": {"agree": 17, "disagree": 1, "too_close_to_tell": 3}, "mean_difference": -0.0271, "mean_absolute_difference_as_percent_of_the_mean_size": 9.0, "mean_absolute_difference_in_changes_between_members_as_percent_of_their_mean_size": 61.9}, "ωB97M-V on a cluster against r²SCAN+rVV10": {"on_each_member's_sign": {"agree": 5, "disagree": 0}, "on_each_pair's_order": {"agree": 7, "disagree": 1, "too_close_to_tell": 2}, "mean_difference": 0.214, "mean_absolute_difference_as_percent_of_the_mean_size": 28.9, "mean_absolute_difference_in_changes_between_members_as_percent_of_their_mean_size": 115.7}}}, {"quantity": "the largest rise on the whole way from the reactants to the products, any desorption included, in eV", "methods_and_checks": ["Plane-wave PAW DFT on slabs in VASP 6.6.1, with no zero-point terms. A learned potential proposed the structures, r²SCAN+rVV10 converged them, and any other method is a single point on those. For five abstractions of H from silanes and germane by H or Br atoms in the gas, whose measured activation energies are 0.03 to 0.22 eV, r²SCAN+rVV10 and HSE06-D3(BJ) gave no barrier, and CCSD(T) on r²SCAN+rVV10's paths was 67% too low, so all missed our mark. These checks, and any counts of repeated searches, are from calculations in our DFT code, another code. The quickest 26 of 28 steps that were searched afresh in both codes had the same sort of outcome, though in one a search found only a part of the path. Their r²SCAN+rVV10 barriers and other energies differed by a mean 0.018 eV (under 2%), and by at most 0.05 eV but for two reaction energies (0.13 and 0.28 eV), whose searches probably found different products. The other 2 weren't compared. RPBE has no dispersion term, so can put a state that dispersion binds, as it does a large adsorbed molecule, far too high. The methods' agreement is therefore also counted without it. A value “on a cluster” is a hybrid's on the slab, corrected to the named method on a cluster that is cut from it, and so isn't independent of that hybrid's."], "members": [{"member": "4H-SiC(0001), with one H on each top Si atom; site 1; (*C)₃Si", "note": "Its own record lists a doubt.", "r²SCAN+rVV10": 0.71, "HSE06-D3(BJ)": 0.84, "rev-vdW-DF2": 0.45, "RPBE": 0.72, "ωB97M-V on a cluster": 0.96}, {"member": "Ge(100)-(2×1), with one H on each dimer atom; site 1; (*Ge)₂(*GeH)Ge", "note": "Its own record lists a doubt. One of its states has no gap, and so no true spin state.", "r²SCAN+rVV10": 1.19, "HSE06-D3(BJ)": 0.96, "rev-vdW-DF2": 1.36, "RPBE": 0.69}, {"member": "Ge(110), with one H on each top Ge atom; site 1; (*Ge)(*GeH)₂Ge", "note": "Its own record lists a doubt. One of its states has no gap, and so no true spin state.", "r²SCAN+rVV10": 0.99, "HSE06-D3(BJ)": 0.77, "rev-vdW-DF2": 1.02, "RPBE": 1.0}, {"member": "Ge(111), with one H on each top Ge atom; site 1; (*Ge)₃Ge", "note": "Its own record lists a doubt. One of its states has no gap, and so no true spin state.", "r²SCAN+rVV10": 1.21, "HSE06-D3(BJ)": 1.0, "rev-vdW-DF2": 1.32, "RPBE": 1.09}, {"member": "Si(100)-(2×1), with one Cl on each dimer atom; site 1; (*Si)₂(*SiCl)Si", "note": "Its own record lists a doubt.", "r²SCAN+rVV10": 0.86, "HSE06-D3(BJ)": 1.1, "rev-vdW-DF2": 0.62, "RPBE": 0.97, "ωB97M-V on a cluster": 1.23}, {"member": "Si(100)-(2×1), with one H on each dimer atom; site 1; (*Si)₂(*SiH)Si", "note": "Other bonds changed too, so its value isn't this step's."}, {"member": "Si(110), with one H on each top Si atom; site 1; (*Si)(*SiH)₂Si", "note": "Its own record lists a doubt.", "r²SCAN+rVV10": 0.48, "HSE06-D3(BJ)": 0.61, "rev-vdW-DF2": 0.36, "RPBE": 0.9, "ωB97M-V on a cluster": 0.56}, {"member": "Si(111), with one H on each top Si atom; site 1; (*Si)₃Si", "note": "Its own record lists a doubt.", "r²SCAN+rVV10": 0.81, "HSE06-D3(BJ)": 1.03, "rev-vdW-DF2": 0.55, "RPBE": 0.81, "ωB97M-V on a cluster": 1.18}, {"member": "Si₀.₅Ge₀.₅(100)-(2×1), with one H on each dimer atom; site 1; (*Ge)₂(*SiH)Ge", "note": "Its own record lists a doubt.", "r²SCAN+rVV10": 1.08, "HSE06-D3(BJ)": 0.98, "rev-vdW-DF2": 0.95, "RPBE": 1.08, "ωB97M-V on a cluster": 0.95}], "agreement": {"margin": 0.03, "all methods but RPBE and ωB97M-V on a cluster": {"on_each_member's_sign": {"agree": 8, "disagree": 0}, "on_each_pair's_order": {"agree": 15, "disagree": 10, "too_close_to_tell": 3}}, "all methods": {"on_each_member's_sign": {"agree": 8, "disagree": 0}, "on_each_pair's_order": {"agree": 9, "disagree": 15, "too_close_to_tell": 4}}, "HSE06-D3(BJ) against r²SCAN+rVV10": {"on_each_member's_sign": {"agree": 8, "disagree": 0}, "on_each_pair's_order": {"agree": 16, "disagree": 8, "too_close_to_tell": 4}, "mean_difference": -0.005, "mean_absolute_difference_as_percent_of_the_mean_size": 20.2, "mean_absolute_difference_in_changes_between_members_as_percent_of_their_mean_size": 79.8}, "rev-vdW-DF2 against r²SCAN+rVV10": {"on_each_member's_sign": {"agree": 8, "disagree": 0}, "on_each_pair's_order": {"agree": 26, "disagree": 1, "too_close_to_tell": 1}, "mean_difference": -0.0875, "mean_absolute_difference_as_percent_of_the_mean_size": 18.0, "mean_absolute_difference_in_changes_between_members_as_percent_of_their_mean_size": 67.2}, "RPBE against r²SCAN+rVV10": {"on_each_member's_sign": {"agree": 8, "disagree": 0}, "on_each_pair's_order": {"agree": 17, "disagree": 7, "too_close_to_tell": 4}, "mean_difference": -0.00875, "mean_absolute_difference_as_percent_of_the_mean_size": 16.0, "mean_absolute_difference_in_changes_between_members_as_percent_of_their_mean_size": 90.3}, "ωB97M-V on a cluster against r²SCAN+rVV10": {"on_each_member's_sign": {"agree": 5, "disagree": 0}, "on_each_pair's_order": {"agree": 7, "disagree": 2, "too_close_to_tell": 1}, "mean_difference": 0.188, "mean_absolute_difference_as_percent_of_the_mean_size": 30.5, "mean_absolute_difference_in_changes_between_members_as_percent_of_their_mean_size": 95.6}}}, {"quantity": "the saddle's energy from the gas, in eV", "methods_and_checks": ["Plane-wave PAW DFT on slabs in VASP 6.6.1, with no zero-point terms. A learned potential proposed the structures, r²SCAN+rVV10 converged them, and any other method is a single point on those. For five abstractions of H from silanes and germane by H or Br atoms in the gas, whose measured activation energies are 0.03 to 0.22 eV, r²SCAN+rVV10 and HSE06-D3(BJ) gave no barrier, and CCSD(T) on r²SCAN+rVV10's paths was 67% too low, so all missed our mark. These checks, and any counts of repeated searches, are from calculations in our DFT code, another code. The quickest 26 of 28 steps that were searched afresh in both codes had the same sort of outcome, though in one a search found only a part of the path. Their r²SCAN+rVV10 barriers and other energies differed by a mean 0.018 eV (under 2%), and by at most 0.05 eV but for two reaction energies (0.13 and 0.28 eV), whose searches probably found different products. The other 2 weren't compared. RPBE has no dispersion term, so can put a state that dispersion binds, as it does a large adsorbed molecule, far too high. The methods' agreement is therefore also counted without it. A value “on a cluster” is a hybrid's on the slab, corrected to the named method on a cluster that is cut from it, and so isn't independent of that hybrid's."], "members": [{"member": "4H-SiC(0001), with one H on each top Si atom; site 1; (*C)₃Si", "note": "Its own record lists a doubt.", "r²SCAN+rVV10": 0.49, "HSE06-D3(BJ)": 0.58, "rev-vdW-DF2": 0.25, "RPBE": 0.72, "ωB97M-V on a cluster": 0.73}, {"member": "Ge(100)-(2×1), with one H on each dimer atom; site 1; (*Ge)₂(*GeH)Ge", "note": "Other bonds changed too, so its value isn't this step's. One of its states has no gap, and so no true spin state."}, {"member": "Ge(110), with one H on each top Ge atom; site 1; (*Ge)(*GeH)₂Ge", "note": "Its own record lists a doubt. One of its states has no gap, and so no true spin state.", "r²SCAN+rVV10": 0.49, "HSE06-D3(BJ)": 0.65, "rev-vdW-DF2": 0.37, "RPBE": 1.0, "ωB97M-V on a cluster": 0.72}, {"member": "Ge(111), with one H on each top Ge atom; site 1; (*Ge)₃Ge", "note": "Its own record lists a doubt. One of its states has no gap, and so no true spin state.", "r²SCAN+rVV10": 0.48, "HSE06-D3(BJ)": 0.63, "rev-vdW-DF2": 0.37, "RPBE": 1.07, "ωB97M-V on a cluster": 0.7}, {"member": "Si(100)-(2×1), with one Cl on each dimer atom; site 1; (*Si)₂(*SiCl)Si", "note": "Its own record lists a doubt.", "r²SCAN+rVV10": 0.63, "HSE06-D3(BJ)": 0.84, "rev-vdW-DF2": 0.41, "RPBE": 0.97, "ωB97M-V on a cluster": 1.0}, {"member": "Si(100)-(2×1), with one H on each dimer atom; site 1; (*Si)₂(*SiH)Si", "note": "Other bonds changed too, so its value isn't this step's."}, {"member": "Si(110), with one H on each top Si atom; site 1; (*Si)(*SiH)₂Si", "note": "Its own record lists a doubt.", "r²SCAN+rVV10": 0.29, "HSE06-D3(BJ)": 0.47, "rev-vdW-DF2": 0.14, "RPBE": 0.9, "ωB97M-V on a cluster": 0.47}, {"member": "Si(111), with one H on each top Si atom; site 1; (*Si)₃Si", "note": "Its own record lists a doubt.", "r²SCAN+rVV10": 0.6, "HSE06-D3(BJ)": 0.78, "rev-vdW-DF2": 0.34, "RPBE": 0.81, "ωB97M-V on a cluster": 0.97}, {"member": "Si₀.₅Ge₀.₅(100)-(2×1), with one H on each dimer atom; site 1; (*Ge)₂(*SiH)Ge", "note": "Its own record lists a doubt.", "r²SCAN+rVV10": 0.48, "HSE06-D3(BJ)": 0.64, "rev-vdW-DF2": 0.34, "RPBE": 1.08, "ωB97M-V on a cluster": 0.71}], "agreement": {"margin": 0.03, "all methods but RPBE and ωB97M-V on a cluster": {"on_each_member's_sign": {"agree": 7, "disagree": 0}, "on_each_pair's_order": {"agree": 11, "disagree": 0, "too_close_to_tell": 10}}, "all methods": {"on_each_member's_sign": {"agree": 7, "disagree": 0}, "on_each_pair's_order": {"agree": 6, "disagree": 7, "too_close_to_tell": 8}}, "HSE06-D3(BJ) against r²SCAN+rVV10": {"on_each_member's_sign": {"agree": 7, "disagree": 0}, "on_each_pair's_order": {"agree": 14, "disagree": 0, "too_close_to_tell": 7}, "mean_difference": 0.161, "mean_absolute_difference_as_percent_of_the_mean_size": 32.7, "mean_absolute_difference_in_changes_between_members_as_percent_of_their_mean_size": 34.6}, "rev-vdW-DF2 against r²SCAN+rVV10": {"on_each_member's_sign": {"agree": 7, "disagree": 0}, "on_each_pair's_order": {"agree": 11, "disagree": 0, "too_close_to_tell": 10}, "mean_difference": -0.177, "mean_absolute_difference_as_percent_of_the_mean_size": 35.8, "mean_absolute_difference_in_changes_between_members_as_percent_of_their_mean_size": 60.6}, "RPBE against r²SCAN+rVV10": {"on_each_member's_sign": {"agree": 7, "disagree": 0}, "on_each_pair's_order": {"agree": 6, "disagree": 7, "too_close_to_tell": 8}, "mean_difference": 0.441, "mean_absolute_difference_as_percent_of_the_mean_size": 89.3, "mean_absolute_difference_in_changes_between_members_as_percent_of_their_mean_size": 172.4}, "ωB97M-V on a cluster against r²SCAN+rVV10": {"on_each_member's_sign": {"agree": 7, "disagree": 0}, "on_each_pair's_order": {"agree": 14, "disagree": 0, "too_close_to_tell": 7}, "mean_difference": 0.263, "mean_absolute_difference_as_percent_of_the_mean_size": 53.2, "mean_absolute_difference_in_changes_between_members_as_percent_of_their_mean_size": 69.3}}}, {"quantity": "the adsorption energy, in eV", "methods_and_checks": ["Plane-wave PAW DFT on slabs in VASP 6.6.1, with no zero-point terms. A learned potential proposed the structures, r²SCAN+rVV10 converged them, and any other method is a single point on those. For five abstractions of H from silanes and germane by H or Br atoms in the gas, whose measured activation energies are 0.03 to 0.22 eV, r²SCAN+rVV10 and HSE06-D3(BJ) gave no barrier, and CCSD(T) on r²SCAN+rVV10's paths was 67% too low, so all missed our mark. These checks, and any counts of repeated searches, are from calculations in our DFT code, another code. The quickest 26 of 28 steps that were searched afresh in both codes had the same sort of outcome, though in one a search found only a part of the path. Their r²SCAN+rVV10 barriers and other energies differed by a mean 0.018 eV (under 2%), and by at most 0.05 eV but for two reaction energies (0.13 and 0.28 eV), whose searches probably found different products. The other 2 weren't compared. RPBE has no dispersion term, so can put a state that dispersion binds, as it does a large adsorbed molecule, far too high. The methods' agreement is therefore also counted without it. A value “on a cluster” is a hybrid's on the slab, corrected to the named method on a cluster that is cut from it, and so isn't independent of that hybrid's."], "members": [{"member": "4H-SiC(0001), with one H on each top Si atom; site 1; (*C)₃Si", "note": "Its own record lists a doubt.", "r²SCAN+rVV10": -0.22, "HSE06-D3(BJ)": -0.26, "rev-vdW-DF2": -0.2, "RPBE": 0.07, "ωB97M-V on a cluster": -0.22}, {"member": "Ge(100)-(2×1), with one H on each dimer atom; site 1; (*Ge)₂(*GeH)Ge", "note": "Its own record lists a doubt. One of its states has no gap, and so no true spin state. The gas is whole there, but already has a chemical bond to the surface.", "r²SCAN+rVV10": -0.46, "HSE06-D3(BJ)": -0.21, "rev-vdW-DF2": -0.77, "RPBE": -0.05}, {"member": "Ge(110), with one H on each top Ge atom; site 1; (*Ge)(*GeH)₂Ge", "note": "Its own record lists a doubt. One of its states has no gap, and so no true spin state. The gas is whole there, but already has a chemical bond to the surface.", "r²SCAN+rVV10": -0.29, "HSE06-D3(BJ)": -0.05, "rev-vdW-DF2": -0.45, "RPBE": 0.39}, {"member": "Ge(111), with one H on each top Ge atom; site 1; (*Ge)₃Ge", "note": "Its own record lists a doubt. One of its states has no gap, and so no true spin state. The gas is whole there, but already has a chemical bond to the surface.", "r²SCAN+rVV10": -0.51, "HSE06-D3(BJ)": -0.28, "rev-vdW-DF2": -0.77, "RPBE": -0.03}, {"member": "Si(100)-(2×1), with one Cl on each dimer atom; site 1; (*Si)₂(*SiCl)Si", "note": "Its own record lists a doubt.", "r²SCAN+rVV10": -0.23, "HSE06-D3(BJ)": -0.25, "rev-vdW-DF2": -0.21, "RPBE": 0.11, "ωB97M-V on a cluster": -0.23}, {"member": "Si(100)-(2×1), with one H on each dimer atom; site 1; (*Si)₂(*SiH)Si", "note": "Its own record lists a doubt. The gas is whole there, but already has a chemical bond to the surface.", "r²SCAN+rVV10": -0.38, "HSE06-D3(BJ)": -0.25, "rev-vdW-DF2": -0.46, "RPBE": 0.23, "ωB97M-V on a cluster": -0.18}, {"member": "Si(110), with one H on each top Si atom; site 1; (*Si)(*SiH)₂Si", "note": "Its own record lists a doubt.", "r²SCAN+rVV10": -0.2, "HSE06-D3(BJ)": -0.14, "rev-vdW-DF2": -0.22, "RPBE": 0.38, "ωB97M-V on a cluster": -0.08}, {"member": "Si(111), with one H on each top Si atom; site 1; (*Si)₃Si", "note": "Its own record lists a doubt.", "r²SCAN+rVV10": -0.21, "HSE06-D3(BJ)": -0.25, "rev-vdW-DF2": -0.21, "RPBE": 0.1, "ωB97M-V on a cluster": -0.22}, {"member": "Si₀.₅Ge₀.₅(100)-(2×1), with one H on each dimer atom; site 1; (*Ge)₂(*SiH)Ge", "note": "Its own record lists a doubt. The gas is whole there, but already has a chemical bond to the surface.", "r²SCAN+rVV10": -0.35, "HSE06-D3(BJ)": -0.23, "rev-vdW-DF2": -0.39, "RPBE": 0.25, "ωB97M-V on a cluster": -0.13}], "agreement": {"margin": 0.03, "all methods but RPBE and ωB97M-V on a cluster": {"on_each_member's_sign": {"agree": 9, "disagree": 0}, "on_each_pair's_order": {"agree": 7, "disagree": 9, "too_close_to_tell": 20}}, "all methods": {"on_each_member's_sign": {"agree": 1, "disagree": 7, "too_close_to_tell": 1}, "on_each_pair's_order": {"agree": 7, "disagree": 15, "too_close_to_tell": 14}}, "HSE06-D3(BJ) against r²SCAN+rVV10": {"on_each_member's_sign": {"agree": 9, "disagree": 0}, "on_each_pair's_order": {"agree": 10, "disagree": 8, "too_close_to_tell": 18}, "mean_difference": 0.103, "mean_absolute_difference_as_percent_of_the_mean_size": 39.6, "mean_absolute_difference_in_changes_between_members_as_percent_of_their_mean_size": 105.8}, "rev-vdW-DF2 against r²SCAN+rVV10": {"on_each_member's_sign": {"agree": 9, "disagree": 0}, "on_each_pair's_order": {"agree": 26, "disagree": 1, "too_close_to_tell": 9}, "mean_difference": -0.0922, "mean_absolute_difference_as_percent_of_the_mean_size": 31.9, "mean_absolute_difference_in_changes_between_members_as_percent_of_their_mean_size": 104.5}, "RPBE against r²SCAN+rVV10": {"on_each_member's_sign": {"agree": 1, "disagree": 7, "too_close_to_tell": 1}, "on_each_pair's_order": {"agree": 18, "disagree": 9, "too_close_to_tell": 9}, "mean_difference": 0.478, "mean_absolute_difference_as_percent_of_the_mean_size": 150.9, "mean_absolute_difference_in_changes_between_members_as_percent_of_their_mean_size": 129.6}, "ωB97M-V on a cluster against r²SCAN+rVV10": {"on_each_member's_sign": {"agree": 6, "disagree": 0}, "on_each_pair's_order": {"agree": 2, "disagree": 6, "too_close_to_tell": 7}, "mean_difference": 0.0883, "mean_absolute_difference_as_percent_of_the_mean_size": 34.6, "mean_absolute_difference_in_changes_between_members_as_percent_of_their_mean_size": 140.6}}}, {"quantity": "the reaction energy, in eV", "methods_and_checks": ["Plane-wave PAW DFT on slabs in VASP 6.6.1, with no zero-point terms. A learned potential proposed the structures, r²SCAN+rVV10 converged them, and any other method is a single point on those. For five abstractions of H from silanes and germane by H or Br atoms in the gas, whose measured activation energies are 0.03 to 0.22 eV, r²SCAN+rVV10 and HSE06-D3(BJ) gave no barrier, and CCSD(T) on r²SCAN+rVV10's paths was 67% too low, so all missed our mark. These checks, and any counts of repeated searches, are from calculations in our DFT code, another code. The quickest 26 of 28 steps that were searched afresh in both codes had the same sort of outcome, though in one a search found only a part of the path. Their r²SCAN+rVV10 barriers and other energies differed by a mean 0.018 eV (under 2%), and by at most 0.05 eV but for two reaction energies (0.13 and 0.28 eV), whose searches probably found different products. The other 2 weren't compared. RPBE has no dispersion term, so can put a state that dispersion binds, as it does a large adsorbed molecule, far too high. The methods' agreement is therefore also counted without it. A value “on a cluster” is a hybrid's on the slab, corrected to the named method on a cluster that is cut from it, and so isn't independent of that hybrid's."], "members": [{"member": "4H-SiC(0001), with one H on each top Si atom; site 1; (*C)₃Si", "note": "Its own record lists a doubt.", "r²SCAN+rVV10": -1.06, "HSE06-D3(BJ)": -1.05, "rev-vdW-DF2": -1.13, "RPBE": -1.11, "ωB97M-V on a cluster": -1.16}, {"member": "Ge(100)-(2×1), with one H on each dimer atom; site 1; (*Ge)₂(*GeH)Ge", "note": "Its own record lists a doubt. One of its states has no gap, and so no true spin state.", "r²SCAN+rVV10": 0.73, "HSE06-D3(BJ)": 0.76, "rev-vdW-DF2": 0.59, "RPBE": 0.46, "ωB97M-V on a cluster": 0.8}, {"member": "Ge(110), with one H on each top Ge atom; site 1; (*Ge)(*GeH)₂Ge", "note": "Its own record lists a doubt. One of its states has no gap, and so no true spin state.", "r²SCAN+rVV10": 0.7, "HSE06-D3(BJ)": 0.72, "rev-vdW-DF2": 0.56, "RPBE": 0.47, "ωB97M-V on a cluster": 0.78}, {"member": "Ge(111), with one H on each top Ge atom; site 1; (*Ge)₃Ge", "note": "Its own record lists a doubt. One of its states has no gap, and so no true spin state.", "r²SCAN+rVV10": 0.7, "HSE06-D3(BJ)": 0.72, "rev-vdW-DF2": 0.55, "RPBE": 0.45, "ωB97M-V on a cluster": 0.78}, {"member": "Si(100)-(2×1), with one Cl on each dimer atom; site 1; (*Si)₂(*SiCl)Si", "note": "Its own record lists a doubt.", "r²SCAN+rVV10": -0.18, "HSE06-D3(BJ)": -0.1, "rev-vdW-DF2": -0.32, "RPBE": -0.39, "ωB97M-V on a cluster": -0.15}, {"member": "Si(100)-(2×1), with one H on each dimer atom; site 1; (*Si)₂(*SiH)Si", "note": "Its own record lists a doubt.", "r²SCAN+rVV10": -0.23, "HSE06-D3(BJ)": -0.18, "rev-vdW-DF2": -0.38, "RPBE": -0.47, "ωB97M-V on a cluster": -0.24}, {"member": "Si(110), with one H on each top Si atom; site 1; (*Si)(*SiH)₂Si", "note": "Its own record lists a doubt.", "r²SCAN+rVV10": -0.23, "HSE06-D3(BJ)": -0.16, "rev-vdW-DF2": -0.39, "RPBE": -0.43, "ωB97M-V on a cluster": -0.21}, {"member": "Si(111), with one H on each top Si atom; site 1; (*Si)₃Si", "note": "Its own record lists a doubt.", "r²SCAN+rVV10": -0.23, "HSE06-D3(BJ)": -0.16, "rev-vdW-DF2": -0.39, "RPBE": -0.46, "ωB97M-V on a cluster": -0.21}, {"member": "Si₀.₅Ge₀.₅(100)-(2×1), with one H on each dimer atom; site 1; (*Ge)₂(*SiH)Ge", "note": "Its own record lists a doubt.", "r²SCAN+rVV10": 0.72, "HSE06-D3(BJ)": 0.75, "rev-vdW-DF2": 0.56, "RPBE": 0.44, "ωB97M-V on a cluster": 0.81}], "agreement": {"margin": 0.03, "all methods but RPBE and ωB97M-V on a cluster": {"on_each_member's_sign": {"agree": 9, "disagree": 0}, "on_each_pair's_order": {"agree": 27, "disagree": 0, "too_close_to_tell": 9}}, "all methods": {"on_each_member's_sign": {"agree": 9, "disagree": 0}, "on_each_pair's_order": {"agree": 27, "disagree": 0, "too_close_to_tell": 9}}, "HSE06-D3(BJ) against r²SCAN+rVV10": {"on_each_member's_sign": {"agree": 9, "disagree": 0}, "on_each_pair's_order": {"agree": 27, "disagree": 0, "too_close_to_tell": 9}, "mean_difference": 0.0422, "mean_absolute_difference_as_percent_of_the_mean_size": 7.9, "mean_absolute_difference_in_changes_between_members_as_percent_of_their_mean_size": 4.3}, "rev-vdW-DF2 against r²SCAN+rVV10": {"on_each_member's_sign": {"agree": 9, "disagree": 0}, "on_each_pair's_order": {"agree": 27, "disagree": 0, "too_close_to_tell": 9}, "mean_difference": -0.141, "mean_absolute_difference_as_percent_of_the_mean_size": 26.6, "mean_absolute_difference_in_changes_between_members_as_percent_of_their_mean_size": 3.7}, "RPBE against r²SCAN+rVV10": {"on_each_member's_sign": {"agree": 9, "disagree": 0}, "on_each_pair's_order": {"agree": 27, "disagree": 0, "too_close_to_tell": 9}, "mean_difference": -0.218, "mean_absolute_difference_as_percent_of_the_mean_size": 41.0, "mean_absolute_difference_in_changes_between_members_as_percent_of_their_mean_size": 9.5}, "ωB97M-V on a cluster against r²SCAN+rVV10": {"on_each_member's_sign": {"agree": 9, "disagree": 0}, "on_each_pair's_order": {"agree": 27, "disagree": 0, "too_close_to_tell": 9}, "mean_difference": 0.0311, "mean_absolute_difference_as_percent_of_the_mean_size": 10.5, "mean_absolute_difference_in_changes_between_members_as_percent_of_their_mean_size": 9.4}}}]}